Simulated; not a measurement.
{"formula": "Cu10Te4S13", "space_group": "Cm", "property": "band gap", "method": {"name": "HSE06, without phonons or spin–orbit coupling, but for the values that name the coupling", "program": "dft", "known_error": "In our tests on 80 compounds of Cu or Ag, HSE06 missed the measured gap by 0.35 eV on average, and was usually too narrow."}, "notes": ["HSE06's band edges were sought on its k-mesh, at points where the ground state's bands lie at or near their edges, and where its own levels pointed to a narrower gap. So a place that symmetry doesn't fix is usually taken from those bands, and is only rough.", "The change that spin–orbit coupling makes to the gap is from HSE06 made self-consistent with it.", "Coordinates of k are in the reciprocal axes of the conventional cell."], "values": {"band_gap_eV": 1.25, "gap_type": "indirect", "valence_top_at": "Γ", "conduction_bottom_at": "zone-boundary point k = (0, 1, 0.5)", "least_direct_gap_eV": 1.55, "least_direct_gap_at": "near k = (0.61, 0.06, −0.28)", "band_gap_with_spin_orbit_eV": 1.23, "least_direct_gap_with_spin_orbit_eV": 1.51}, "structure": {"cell": {"a": 10.142, "b": 14.619, "c": 8.914, "beta": 124.49}, "sites": [["Cu", "2a", 0, 0, 0], ["Cu", "2a", 0.4311, 0, 0.9897], ["Cu", "4b", 0.0952, 0.3742, 0.7456], ["Cu", "4b", 0.2147, 0.2545, 0.4976], ["Cu", "4b", 0.3305, 0.1098, 0.2265], ["Cu", "4b", 0.3356, 0.3747, 0.2451], ["Te", "2a", 0.2112, 0, 0.5283], ["Te", "2a", 0.6991, 0, 0.4696], ["Te", "4b", 0.4698, 0.2646, 0.9831], ["S", "2a", 0.2286, 0, 0.02], ["S", "2a", 0.7419, 0, 0.7711], ["S", "2a", 0.9631, 0, 0.2229], ["S", "4b", 0.0781, 0.3867, 0.9921], ["S", "4b", 0.1995, 0.2363, 0.7438], ["S", "4b", 0.3419, 0.1263, 0.4807], ["S", "4b", 0.3693, 0.3747, 0.5203], ["S", "4b", 0.453, 0.2401, 0.2453]], "relaxed_in": "r²SCAN", "starting_structure": "a calculated one from the Open Quantum Materials Database"}, "ground_state": {"method": "r²SCAN", "program": "dft", "energy_above_hull_meV_per_atom": 19, "band_gap_eV": 0.57, "band_gap_with_spin_orbit_eV": 0.55, "magnetic_order": "none"}, "run_times": {"this_property": ["HSE06 single point with band energies (27 atoms, 3×3×3 k-mesh, bands at 8 k-points): 75 s on 32 vCPUs (AMD EPYC).", "HSE06 single point with band energies (27 atoms, 8 k-points, bands at 2 k-points): 49 s on 16 vCPUs (AMD EPYC).", "HSE06+SOC single point with band energies (27 atoms, 8 k-points, bands at 2 k-points): 3.8 min on 32 vCPUs (AMD EPYC).", "Together these used 2.9 vCPU-hours."]}}